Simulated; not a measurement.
{"formula": "CaMn2I6", "space_group": "P-31m", "property": "relaxed structure and formation energy", "method": {"name": "r²SCAN+U+rVV10 (U = 1.7 eV on Mn)", "program": "our DFT code", "known_error": "On oxides and halides with a U in our tests, it missed measured formation enthalpies by 0.03 eV per atom and volumes by 2% on average. Its competing phases and elements may have used any of our builds. Put on one zero, their energies agreed within 0.13 meV per atom in nine of ten, but about one magnetic run in fifty ended in another state."}, "notes": ["A learned potential took the relaxation's first steps, and DFT finished it. No distortion of lower symmetry was looked for, except any that an order of spins or orbitals brings, so the crystal may be unstable against one.", "The values with spin–orbit coupling rest on a further run, with no atom moved and the spins started along c. All the others leave it out. In our tests on six compounds, our DFT code and VASP differed by 0.01 eV per atom on average in the coupling's effect on the formation energy.", "The hull is built from a list of measured and predicted phases of these elements, in the same method. Most of those were relaxed by a learned potential and then loosely by DFT, which in a few left the potential's cell as it was.", "The energies of the metals with a U, and of O₂, F₂ and Cl₂, each have a shift that is fitted to measured formation enthalpies.", "The formation energy is relative to fcc Ca, Mn's fitted energy and solid I₂.", "Our list of phases has no other structure of this formula, so none was compared.", "Its gap is called direct or indirect in the zone of the magnetic cell, which is twice as large as the crystal's primitive cell and folds its bands.", "In our tests on five chlorides and bromides, the gap in r²SCAN with a U was up to 1.5 eV too narrow.", "With spin–orbit coupling a gap in r²SCAN+U+rVV10 is usually too narrow, so it needn't be nearer the real one than the gap without.", "r²SCAN+U+rVV10 can choose the wrong magnetic order, or give one to a crystal that really has none."], "caution": "Some of these results are doubtful; see the notes after them.", "values": {"formation_energy_eV_per_atom": -1.171, "energy_above_hull_meV_per_atom": 11, "band_gap_eV": 3.26, "gap_is_direct": false, "least_direct_gap_eV": 3.32, "density_g_per_cm3": 4.65, "volume_Å3_per_atom": 36.16, "magnetic_order": "antiferromagnetic", "kind_of_order_is_decided_in_this_method": true, "net_moment_μB_per_formula_unit": 0.0, "formation_energy_with_spin_orbit_eV_per_atom": -1.152, "band_gap_with_spin_orbit_eV": 3.03, "dimensions_of_bonding": 2, "is_polar": false, "nearest_neighbours_Å": {"Mn–I": 2.94, "Ca–I": 3.1}, "neighbours": {"Ca": "6 I at 3.10 Å [CaI₆ octahedron]", "Mn": "6 I at 2.94 Å [MnI₆ octahedron, angles 87 to 94°]", "I": "2 Mn at 2.94 Å and 1 Ca at 3.10 Å"}, "lowest_mixture_of_other_formulas": [{"formula": "MnI2", "space_group": "P-3m1", "share_of_atoms": 0.667, "formation_energy_eV_per_atom": -0.848, "structure_is_from": "the Materials Project"}, {"formula": "CaI2", "space_group": "P-3m1", "share_of_atoms": 0.333, "formation_energy_eV_per_atom": -1.849, "structure_is_from": "the Materials Project"}], "energy_above_that_mixture_meV_per_atom": 11}, "structure": {"cell": {"a": 7.362, "c": 6.933}, "sites": [["Ca", "1a", 0, 0, 0], ["Mn", "2c", "1/3", "2/3", 0], ["I", "6k", 0.3513, 0, 0.2456]], "relaxed_in": "r²SCAN+U+rVV10 (U = 1.7 eV on Mn)", "before_relaxation": {"source": "a guess, made by putting other elements into another crystal's structure, and relaxing or resizing it with learned potentials", "space_group": "P-31m", "cell": {"a": 7.422, "c": 7.675}, "sites": [["Ca", "1a", 0, 0, 0], ["Mn", "2c", "1/3", "2/3", 0], ["I", "6k", 0.3535, 0, 0.2199]]}}, "notes_on_the_results": {"notes": ["Through its 6 I, Ca shares edges with 6 Mn. Through its 6 I, Mn shares edges with 3 Ca and 3 Mn.", "The strongest bonds, judged by their lengths, form layers, and the shortest contact between those is I–I at 4.15 Å.", "Occupations of the d shells' natural orbitals, out of 1 for each spin, with U = 1.7 eV on Mn: Mn, majority 1.00 × 5 and minority 0.11 × 2, 0.02 × 3.", "Its band edges weren't searched for again with spin–orbit coupling, so its gap with that may be too wide."]}, "run_times": {"relaxation_and_ground_state": ["The learned potential PET-OMat, first guess at the structure, which DFT may not use (9 atoms): 9 s on 4 vCPUs (AMD EPYC).", "Our DFT code, r²SCAN+U+rVV10 single point, 9 runs (spin-polarised): from 21 s (9 atoms, 36 k-points, light settings) to 33 s (18 atoms, 18 k-points, light settings) on 4 vCPUs (Intel Xeon), summing to 3.8 min.", "Our DFT code, r²SCAN+U+rVV10 single point, 8 runs (spin-polarised, light settings): from 4 s (18 atoms, 48 k-points) to 30 s (36 atoms, 16 k-points) on 16 vCPUs, summing to 1.8 min.", "Our DFT code, r²SCAN+U+rVV10 relaxation, 4 runs (spin-polarised): from 7 s (18 atoms, 75 k-points, 2 steps) to 15 s (9 atoms, 150 k-points, 2 steps) on 16 vCPUs, summing to 47 s.", "Our DFT code, r²SCAN+U+rVV10 single point with band energies, 4 runs (18 atoms, spin-polarised): from 22 s (12 k-points, bands at 8 k-points) to 45 s (75 k-points, bands at 29 k-points) on 16 vCPUs (Intel Xeon), summing to 2.2 min.", "Our DFT code, r²SCAN+U+rVV10+SOC single point with band energies (18 atoms, 12 k-points, bands at 8 k-points): 48 s on 16 vCPUs (Intel Xeon).", "Together these used 1.8 vCPU-hours."]}}